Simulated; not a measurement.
{"formula": "Sr(OH)Cl·4H2O", "space_group": "P-1", "property": "orbital make-up of the electronic states", "method": {"name": "r²SCAN+rVV10, with Löwdin's projections of the states", "program": "our DFT code", "known_error": "In our tests on 61 crystals, our DFT code and VASP agreed within 0.05 eV on a centre and 1 point on a share nine times in ten, but another choice of orbitals often changes a share by 10 to 60% of itself, and typically moves a centre by 0.1 eV, or by 0.3 for an early metal's d and 0.7 for a metal's p."}, "notes": ["Our DFT code projects the states on free atoms' orbitals, made orthogonal by Löwdin's method, and our own script averages over energy, so counts and shares are approximate.", "A shell's centre is the mean energy of the middle 80% of its filled states, over all its element's atoms, and its marks are the means around their 10% and 90% points. Its count includes its share of the bonds, so a formally empty shell has one too.", "What a shell has below the lowest energy that is counted, as in the 2s bands of N, O and F, is left out, so its count can be short.", "Energies are from the valence-band top, and states are counted down to −12 eV. A shell may have gaps between its marks, so its centre is a mean and needn't be a level. Weight in a distant band can pull a mark far out, and the centre too.", "The shares of the highest filled and the lowest empty state are means over any states that are degenerate with them. Those within 0.3 eV can differ, since a flatter band nearby can outweigh that state.", "The empty d shell of Sr is projected on for the shares, and not for the counts.", "The d shell of Sr is wide enough to take in part of the neighbours' states, so its weight in the filled states can be too high.", "The remaining notes are on the crystal's structure and ground state.", "The gap in r²SCAN+rVV10 is typically 20 to 30% too narrow, by our tests."], "caution": "Some of these results are doubtful; see the notes after them.", "values": {"filled_shells": {"O 2p": {"electrons_per_atom": 5.1, "centre_eV": -3.01, "lower_mark_eV": -6.9, "upper_mark_eV": -0.3}, "H 1s": {"electrons_per_atom": 0.4, "centre_eV": -6.03, "lower_mark_eV": -7.2, "upper_mark_eV": -3.3}, "Cl 3p": {"electrons_per_atom": 5.7, "centre_eV": -0.48, "lower_mark_eV": -1.5, "upper_mark_eV": -0.1}}, "shares_within_0.3_eV_of_the_valence_band_top_percent": {"O 2p": 57, "Cl 3p": 41, "Sr 4d": 1, "H 1s": 1, "the rest": 1}, "shares_within_0.3_eV_of_the_conduction_band_bottom_percent": {"H 1s": 39, "O 2p": 5, "Cl 3p": 1, "Sr 4d": 1, "the rest": 54}, "shares_of_the_highest_filled_state_percent": {"Cl 3p": 50, "O 2p": 49, "H 1s": 1, "the rest": 1}, "shares_of_the_lowest_empty_state_percent": {"H 1s": 38, "O 2p": 4, "Sr 4d": 1, "the rest": 57}}, "structure": {"cell": {"a": 5.94, "b": 7.181, "c": 7.618, "alpha": 89.89, "beta": 72.02, "gamma": 88.76}, "sites": [["Sr", "2i", 0.1729, 0.4488, 0.2158], ["O", "2i", 0.1449, 0.6656, 0.9354], ["O", "2i", 0.1786, 0.669, 0.4989], ["O", "2i", 0.1943, 0.3123, 0.6844], ["O", "2i", 0.4611, 0.3272, 0.903], ["O", "2i", 0.4789, 0.2997, 0.351], ["H", "2i", 0.1123, 0.7931, 0.9797], ["H", "2i", 0.1179, 0.1914, 0.7033], ["H", "2i", 0.153, 0.7935, 0.4576], ["H", "2i", 0.2947, 0.674, 0.8275], ["H", "2i", 0.3053, 0.3112, 0.5523], ["H", "2i", 0.3152, 0.682, 0.5501], ["H", "2i", 0.365, 0.3193, 0.8169], ["H", "2i", 0.4626, 0.7952, 0.1031], ["H", "2i", 0.4549, 0.1701, 0.3283], ["Cl", "2i", 0.1633, 0.0084, 0.2125]], "relaxed_in": "r²SCAN+rVV10", "starting_structure": "a calculated one from the Materials Project"}, "ground_state": {"method": "r²SCAN+rVV10", "program": "our DFT code", "energy_above_hull_meV_per_atom": 0, "magnetic_order": "none"}, "notes_on_the_results": {"notes": ["The rest of the states lies in shells that aren't named, such as most elements' outer s, or in no orbital, as between the atoms. At the conduction-band bottom it is so large that the named shells are a poor description. Most metals' empty p shells aren't projected on, so their neighbours' counts and shares take in part of that weight."]}, "run_times": {"this_property": ["Our DFT code, r²SCAN+rVV10 single point with density of states, 2 runs (32 atoms, 80 k-points, 640-point k-mesh for the density of states): 62 to 97 s each on 16 vCPUs (AMD EPYC).", "Of these, the runs added for the analysis of the shells (methods run: r²SCAN+rVV10) used 26 vCPU-minutes.", "Of these, the runs added for the analysis of the band edges (methods run: r²SCAN+rVV10) used 17 vCPU-minutes.", "A calculation may also rest on runs that weren't added for it."]}}